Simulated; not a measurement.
{"series": "dissociative adsorption, as the face changes (reaction: AsH₂C(CH₃)₃(g) → AsHC(CH₃)₃* + H*; crystal: InAs; cover of the other sites: none)", "what_changes": "the face", "about": "These values are gathered from the members' own records, and the series may have further members that aren't given here. A pair of members is compared in the methods that have both. The methods disagree on it if two put it in opposite orders, each by more than any stated margin, and it's otherwise too close to tell if one is within that margin. Signs are counted likewise. A percentage is null where the mean size is within the margin. Agreement between methods doesn't show that they're right.", "quantities": [{"quantity": "the barrier from the lowest earlier minimum on the surface to the saddle, in eV", "methods_and_checks": ["Plane-wave PAW DFT on slabs in the DFT code, with no zero-point terms. A learned potential proposed the structures, r²SCAN+rVV10 converged them, and any other method is a single point on those. This sort of step missed our check against measurements. Against 3 measured activation energies of hydrides' and HCl's sticking on Si(001) and Ge(001), with zero-point terms added and the lowest of our mechanisms for each, r²SCAN+rVV10 was off by 0.33 eV on average (98% of their mean size), and too low in each. On the same structures the error was 0.26 eV (77%) in HSE06-D3(BJ), 0.21 eV (62%) in rev-vdW-DF2, 0.19 eV (57%) in RPBE. An apparent activation energy of sticking is only a rough measure of the saddle's energy from the gas. RPBE has no dispersion term, so can put a state that dispersion binds, as it does a large adsorbed molecule, far too high. The methods' agreement is therefore also counted without it."], "members": [{"member": "(001)-β2(2×4), at the two atoms of one dimer (bare As and bare As)", "note": "Its own record lists a doubt. ", "r²SCAN+rVV10": 1.27, "HSE06-D3(BJ)": 1.35, "rev-vdW-DF2": 1.09, "RPBE": 1.08}, {"member": "(110), at two bonded surface atoms (bare In and bare As)", "r²SCAN+rVV10": 1.23, "HSE06-D3(BJ)": 1.31, "rev-vdW-DF2": 1.17, "RPBE": 1.11, "ωB97M-V": 1.59}, {"member": "(111)B-2×2, at two atoms of one trimer (bare As and bare As)", "r²SCAN+rVV10": 1.87, "HSE06-D3(BJ)": 1.99, "rev-vdW-DF2": 1.71, "RPBE": 1.72, "ωB97M-V": 2.38}], "agreement": {"margin": 0.03, "all methods but RPBE": {"on_each_member's_sign": {"agree": 3, "disagree": 0}, "on_each_pair's_order": {"agree": 2, "disagree": 1}}, "all methods": {"on_each_member's_sign": {"agree": 3, "disagree": 0}, "on_each_pair's_order": {"agree": 2, "disagree": 1}}, "HSE06-D3(BJ) against r²SCAN+rVV10": {"on_each_member's_sign": {"agree": 3, "disagree": 0}, "on_each_pair's_order": {"agree": 3, "disagree": 0}, "mean_difference": 0.0933, "mean_absolute_difference_as_percent_of_the_mean_size": 6.4, "mean_absolute_difference_in_changes_between_members_as_percent_of_their_mean_size": 6.2}, "rev-vdW-DF2 against r²SCAN+rVV10": {"on_each_member's_sign": {"agree": 3, "disagree": 0}, "on_each_pair's_order": {"agree": 2, "disagree": 1}, "mean_difference": -0.133, "mean_absolute_difference_as_percent_of_the_mean_size": 9.2, "mean_absolute_difference_in_changes_between_members_as_percent_of_their_mean_size": 18.7}, "ωB97M-V against r²SCAN+rVV10": {"on_each_member's_sign": {"agree": 2, "disagree": 0}, "on_each_pair's_order": {"agree": 1, "disagree": 0}, "mean_difference": 0.435, "mean_absolute_difference_as_percent_of_the_mean_size": 28.1, "mean_absolute_difference_in_changes_between_members_as_percent_of_their_mean_size": 23.4}, "RPBE against r²SCAN+rVV10": {"on_each_member's_sign": {"agree": 3, "disagree": 0}, "on_each_pair's_order": {"agree": 2, "disagree": 0, "too_close_to_tell": 1}, "mean_difference": -0.153, "mean_absolute_difference_as_percent_of_the_mean_size": 10.5, "mean_absolute_difference_in_changes_between_members_as_percent_of_their_mean_size": 10.9}}}, {"quantity": "the largest rise on the whole way from the reactants to the products, any desorption included, in eV", "methods_and_checks": ["Plane-wave PAW DFT on slabs in the DFT code, with no zero-point terms. A learned potential proposed the structures, r²SCAN+rVV10 converged them, and any other method is a single point on those. This sort of step missed our check against measurements. Against 3 measured activation energies of hydrides' and HCl's sticking on Si(001) and Ge(001), with zero-point terms added and the lowest of our mechanisms for each, r²SCAN+rVV10 was off by 0.33 eV on average (98% of their mean size), and too low in each. On the same structures the error was 0.26 eV (77%) in HSE06-D3(BJ), 0.21 eV (62%) in rev-vdW-DF2, 0.19 eV (57%) in RPBE. An apparent activation energy of sticking is only a rough measure of the saddle's energy from the gas. RPBE has no dispersion term, so can put a state that dispersion binds, as it does a large adsorbed molecule, far too high. The methods' agreement is therefore also counted without it."], "members": [{"member": "(001)-β2(2×4), at the two atoms of one dimer (bare As and bare As)", "note": "Its own record lists a doubt. ", "r²SCAN+rVV10": 1.27, "HSE06-D3(BJ)": 1.35, "rev-vdW-DF2": 1.09, "RPBE": 1.08}, {"member": "(110), at two bonded surface atoms (bare In and bare As)", "r²SCAN+rVV10": 1.23, "HSE06-D3(BJ)": 1.31, "rev-vdW-DF2": 1.17, "RPBE": 1.11, "ωB97M-V": 1.59}, {"member": "(111)B-2×2, at two atoms of one trimer (bare As and bare As)", "r²SCAN+rVV10": 1.87, "HSE06-D3(BJ)": 1.99, "rev-vdW-DF2": 1.71, "RPBE": 1.97, "ωB97M-V": 2.38}], "agreement": {"margin": 0.03, "all methods but RPBE": {"on_each_member's_sign": {"agree": 3, "disagree": 0}, "on_each_pair's_order": {"agree": 2, "disagree": 1}}, "all methods": {"on_each_member's_sign": {"agree": 3, "disagree": 0}, "on_each_pair's_order": {"agree": 2, "disagree": 1}}, "HSE06-D3(BJ) against r²SCAN+rVV10": {"on_each_member's_sign": {"agree": 3, "disagree": 0}, "on_each_pair's_order": {"agree": 3, "disagree": 0}, "mean_difference": 0.0933, "mean_absolute_difference_as_percent_of_the_mean_size": 6.4, "mean_absolute_difference_in_changes_between_members_as_percent_of_their_mean_size": 6.2}, "rev-vdW-DF2 against r²SCAN+rVV10": {"on_each_member's_sign": {"agree": 3, "disagree": 0}, "on_each_pair's_order": {"agree": 2, "disagree": 1}, "mean_difference": -0.133, "mean_absolute_difference_as_percent_of_the_mean_size": 9.2, "mean_absolute_difference_in_changes_between_members_as_percent_of_their_mean_size": 18.7}, "ωB97M-V against r²SCAN+rVV10": {"on_each_member's_sign": {"agree": 2, "disagree": 0}, "on_each_pair's_order": {"agree": 1, "disagree": 0}, "mean_difference": 0.435, "mean_absolute_difference_as_percent_of_the_mean_size": 28.1, "mean_absolute_difference_in_changes_between_members_as_percent_of_their_mean_size": 23.4}, "RPBE against r²SCAN+rVV10": {"on_each_member's_sign": {"agree": 3, "disagree": 0}, "on_each_pair's_order": {"agree": 2, "disagree": 0, "too_close_to_tell": 1}, "mean_difference": -0.07, "mean_absolute_difference_as_percent_of_the_mean_size": 9.4, "mean_absolute_difference_in_changes_between_members_as_percent_of_their_mean_size": 45.3}}}, {"quantity": "the saddle's energy from the gas, in eV", "methods_and_checks": ["Plane-wave PAW DFT on slabs in the DFT code, with no zero-point terms. A learned potential proposed the structures, r²SCAN+rVV10 converged them, and any other method is a single point on those. This sort of step missed our check against measurements. Against 3 measured activation energies of hydrides' and HCl's sticking on Si(001) and Ge(001), with zero-point terms added and the lowest of our mechanisms for each, r²SCAN+rVV10 was off by 0.33 eV on average (98% of their mean size), and too low in each. On the same structures the error was 0.26 eV (77%) in HSE06-D3(BJ), 0.21 eV (62%) in rev-vdW-DF2, 0.19 eV (57%) in RPBE. An apparent activation energy of sticking is only a rough measure of the saddle's energy from the gas. RPBE has no dispersion term, so can put a state that dispersion binds, as it does a large adsorbed molecule, far too high. The methods' agreement is therefore also counted without it."], "members": [{"member": "(001)-β2(2×4), at the two atoms of one dimer (bare As and bare As)", "note": "Its own record lists a doubt. ", "r²SCAN+rVV10": 0.25, "HSE06-D3(BJ)": 0.07, "rev-vdW-DF2": 0.27, "RPBE": 1.06}, {"member": "(110), at two bonded surface atoms (bare In and bare As)", "r²SCAN+rVV10": 0.29, "HSE06-D3(BJ)": 0.14, "rev-vdW-DF2": 0.41, "RPBE": 1.05, "ωB97M-V": 0.6}, {"member": "(111)B-2×2, at two atoms of one trimer (bare As and bare As)", "r²SCAN+rVV10": 1.43, "HSE06-D3(BJ)": 1.32, "rev-vdW-DF2": 1.28, "RPBE": 1.97, "ωB97M-V": 1.84}], "agreement": {"margin": 0.03, "all methods but RPBE": {"on_each_member's_sign": {"agree": 3, "disagree": 0}, "on_each_pair's_order": {"agree": 3, "disagree": 0}}, "all methods": {"on_each_member's_sign": {"agree": 3, "disagree": 0}, "on_each_pair's_order": {"agree": 2, "disagree": 0, "too_close_to_tell": 1}}, "HSE06-D3(BJ) against r²SCAN+rVV10": {"on_each_member's_sign": {"agree": 3, "disagree": 0}, "on_each_pair's_order": {"agree": 3, "disagree": 0}, "mean_difference": -0.147, "mean_absolute_difference_as_percent_of_the_mean_size": 22.3, "mean_absolute_difference_in_changes_between_members_as_percent_of_their_mean_size": 5.9}, "rev-vdW-DF2 against r²SCAN+rVV10": {"on_each_member's_sign": {"agree": 3, "disagree": 0}, "on_each_pair's_order": {"agree": 3, "disagree": 0}, "mean_difference": -0.00333, "mean_absolute_difference_as_percent_of_the_mean_size": 14.7, "mean_absolute_difference_in_changes_between_members_as_percent_of_their_mean_size": 22.9}, "ωB97M-V against r²SCAN+rVV10": {"on_each_member's_sign": {"agree": 2, "disagree": 0}, "on_each_pair's_order": {"agree": 1, "disagree": 0}, "mean_difference": 0.36, "mean_absolute_difference_as_percent_of_the_mean_size": 41.9, "mean_absolute_difference_in_changes_between_members_as_percent_of_their_mean_size": 8.8}, "RPBE against r²SCAN+rVV10": {"on_each_member's_sign": {"agree": 3, "disagree": 0}, "on_each_pair's_order": {"agree": 2, "disagree": 0, "too_close_to_tell": 1}, "mean_difference": 0.703, "mean_absolute_difference_as_percent_of_the_mean_size": 107.1, "mean_absolute_difference_in_changes_between_members_as_percent_of_their_mean_size": 22.9}}}, {"quantity": "the adsorption energy, in eV", "methods_and_checks": ["Plane-wave PAW DFT on slabs in the DFT code, with no zero-point terms. A learned potential proposed the structures, r²SCAN+rVV10 converged them, and any other method is a single point on those. This sort of step missed our check against measurements. Against 3 measured activation energies of hydrides' and HCl's sticking on Si(001) and Ge(001), with zero-point terms added and the lowest of our mechanisms for each, r²SCAN+rVV10 was off by 0.33 eV on average (98% of their mean size), and too low in each. On the same structures the error was 0.26 eV (77%) in HSE06-D3(BJ), 0.21 eV (62%) in rev-vdW-DF2, 0.19 eV (57%) in RPBE. An apparent activation energy of sticking is only a rough measure of the saddle's energy from the gas. RPBE has no dispersion term, so can put a state that dispersion binds, as it does a large adsorbed molecule, far too high. The methods' agreement is therefore also counted without it."], "members": [{"member": "(001)-β2(2×4), at the two atoms of one dimer (bare As and bare As)", "note": "Its own record lists a doubt. ", "r²SCAN+rVV10": -1.02, "HSE06-D3(BJ)": -1.28, "rev-vdW-DF2": -0.82, "RPBE": -0.02}, {"member": "(110), at two bonded surface atoms (bare In and bare As)", "r²SCAN+rVV10": -0.94, "HSE06-D3(BJ)": -1.18, "rev-vdW-DF2": -0.76, "RPBE": -0.05, "ωB97M-V": -1.0}, {"member": "(111)B-2×2, at two atoms of one trimer (bare As and bare As)", "r²SCAN+rVV10": -0.45, "HSE06-D3(BJ)": -0.67, "rev-vdW-DF2": -0.43, "RPBE": 0.24, "ωB97M-V": -0.54}], "agreement": {"margin": 0.03, "all methods but RPBE": {"on_each_member's_sign": {"agree": 3, "disagree": 0}, "on_each_pair's_order": {"agree": 3, "disagree": 0}}, "all methods": {"on_each_member's_sign": {"agree": 1, "disagree": 1, "too_close_to_tell": 1}, "on_each_pair's_order": {"agree": 2, "disagree": 0, "too_close_to_tell": 1}}, "HSE06-D3(BJ) against r²SCAN+rVV10": {"on_each_member's_sign": {"agree": 3, "disagree": 0}, "on_each_pair's_order": {"agree": 3, "disagree": 0}, "mean_difference": -0.24, "mean_absolute_difference_as_percent_of_the_mean_size": 29.9, "mean_absolute_difference_in_changes_between_members_as_percent_of_their_mean_size": 7.0}, "rev-vdW-DF2 against r²SCAN+rVV10": {"on_each_member's_sign": {"agree": 3, "disagree": 0}, "on_each_pair's_order": {"agree": 3, "disagree": 0}, "mean_difference": 0.133, "mean_absolute_difference_as_percent_of_the_mean_size": 16.6, "mean_absolute_difference_in_changes_between_members_as_percent_of_their_mean_size": 31.6}, "ωB97M-V against r²SCAN+rVV10": {"on_each_member's_sign": {"agree": 2, "disagree": 0}, "on_each_pair's_order": {"agree": 1, "disagree": 0}, "mean_difference": -0.075, "mean_absolute_difference_as_percent_of_the_mean_size": 10.8, "mean_absolute_difference_in_changes_between_members_as_percent_of_their_mean_size": 6.1}, "RPBE against r²SCAN+rVV10": {"on_each_member's_sign": {"agree": 1, "disagree": 1, "too_close_to_tell": 1}, "on_each_pair's_order": {"agree": 2, "disagree": 0, "too_close_to_tell": 1}, "mean_difference": 0.86, "mean_absolute_difference_as_percent_of_the_mean_size": 107.1, "mean_absolute_difference_in_changes_between_members_as_percent_of_their_mean_size": 54.4}}}, {"quantity": "the reaction energy, in eV", "methods_and_checks": ["Plane-wave PAW DFT on slabs in the DFT code, with no zero-point terms. A learned potential proposed the structures, r²SCAN+rVV10 converged them, and any other method is a single point on those. This sort of step missed our check against measurements. Against 3 measured activation energies of hydrides' and HCl's sticking on Si(001) and Ge(001), with zero-point terms added and the lowest of our mechanisms for each, r²SCAN+rVV10 was off by 0.33 eV on average (98% of their mean size), and too low in each. On the same structures the error was 0.26 eV (77%) in HSE06-D3(BJ), 0.21 eV (62%) in rev-vdW-DF2, 0.19 eV (57%) in RPBE. An apparent activation energy of sticking is only a rough measure of the saddle's energy from the gas. RPBE has no dispersion term, so can put a state that dispersion binds, as it does a large adsorbed molecule, far too high. The methods' agreement is therefore also counted without it."], "members": [{"member": "(001)-β2(2×4), at the two atoms of one dimer (bare As and bare As)", "note": "Its own record lists a doubt. ", "r²SCAN+rVV10": -0.98, "HSE06-D3(BJ)": -1.26, "rev-vdW-DF2": -0.79, "RPBE": 0.07}, {"member": "(110), at two bonded surface atoms (bare In and bare As)", "r²SCAN+rVV10": -0.79, "HSE06-D3(BJ)": -1.02, "rev-vdW-DF2": -0.66, "RPBE": 0.06, "ωB97M-V": -0.87}, {"member": "(111)B-2×2, at two atoms of one trimer (bare As and bare As)", "r²SCAN+rVV10": -0.62, "HSE06-D3(BJ)": -0.92, "rev-vdW-DF2": -0.51, "RPBE": 0.37, "ωB97M-V": -0.76}], "agreement": {"margin": 0.03, "all methods but RPBE": {"on_each_member's_sign": {"agree": 3, "disagree": 0}, "on_each_pair's_order": {"agree": 3, "disagree": 0}}, "all methods": {"on_each_member's_sign": {"agree": 0, "disagree": 3}, "on_each_pair's_order": {"agree": 2, "disagree": 0, "too_close_to_tell": 1}}, "HSE06-D3(BJ) against r²SCAN+rVV10": {"on_each_member's_sign": {"agree": 3, "disagree": 0}, "on_each_pair's_order": {"agree": 3, "disagree": 0}, "mean_difference": -0.27, "mean_absolute_difference_as_percent_of_the_mean_size": 33.9, "mean_absolute_difference_in_changes_between_members_as_percent_of_their_mean_size": 19.4}, "rev-vdW-DF2 against r²SCAN+rVV10": {"on_each_member's_sign": {"agree": 3, "disagree": 0}, "on_each_pair's_order": {"agree": 3, "disagree": 0}, "mean_difference": 0.143, "mean_absolute_difference_as_percent_of_the_mean_size": 18.0, "mean_absolute_difference_in_changes_between_members_as_percent_of_their_mean_size": 22.2}, "ωB97M-V against r²SCAN+rVV10": {"on_each_member's_sign": {"agree": 2, "disagree": 0}, "on_each_pair's_order": {"agree": 1, "disagree": 0}, "mean_difference": -0.11, "mean_absolute_difference_as_percent_of_the_mean_size": 15.6, "mean_absolute_difference_in_changes_between_members_as_percent_of_their_mean_size": 35.3}, "RPBE against r²SCAN+rVV10": {"on_each_member's_sign": {"agree": 0, "disagree": 3}, "on_each_pair's_order": {"agree": 2, "disagree": 0, "too_close_to_tell": 1}, "mean_difference": 0.963, "mean_absolute_difference_as_percent_of_the_mean_size": 120.9, "mean_absolute_difference_in_changes_between_members_as_percent_of_their_mean_size": 55.6}}}]}